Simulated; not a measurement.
{"formula": "La15GdO24", "space_group": "C2", "property": "surface energy and band edges", "of": {"face": "(1 1 0)", "terminations": ["LaO2, with La3O4 at 0.25 Å beneath it as cut", "O, with LaO at 0.09 Å beneath it as cut"]}, "method": {"name": "r²SCAN on a slab, with HSE06 for the band edges that are marked so", "program": "dft", "known_error": "Magnets with a gap are untested, and on ten faces of other crystals ionisation energies were on average 0.8 eV too low in r²SCAN and 0.4 eV off in HSE06, and up to 1.7 and 1.1 too low."}, "notes": ["The slab was started in the crystal's magnetic order, and no other was tried at the face.", "The band edges are the crystal's own, and leave out the face's states in the gap, which either side may hold.", "The moments are sizes, for each element's outermost atoms, however deep those lie. Each is within a sphere whose radius is about 0.4 of its atom's shortest bond, so a change in that bond at the face changes the value by that alone.", "The cut breaks 13.2 La–O (2.41 to 2.51 Å) bonds per nm², for the two new faces together.", "The slab's two sides differ, so its energy and stress are their means, and any pair of numbers is in the order of the terminations.", "The slab's atoms weren't shaken in DFT, so any distortion that orders the orbitals at the face may have been missed. In our tests with a U on six faces whose ions have a choice of orbitals, shaking lowered two surface energies, by 12 and 23%.", "The slab is bare and stoichiometric. A learned potential (PET-OMat, with Tb for Gd) chose its cut and starting positions, from which r²SCAN relaxed it, with its middle held. A reconstruction may have been missed.", "The remaining notes are on the crystal's structure and ground state.", "The gap in r²SCAN is typically 20 to 30% too narrow, by our tests.", "r²SCAN can choose the wrong magnetic order, or give one to a crystal that really has none."], "caution": "Some of these results are doubtful; see the notes after them.", "values": {"mean_surface_energy_J_per_m2": 0.92, "ionisation_energy_eV": [4.35, 4.53], "electron_affinity_eV": [0.43, 0.62], "ionisation_energy_hse06_eV": [4.98, 5.18], "electron_affinity_hse06_eV": [0.02, 0.21], "filled_surface_states_above_valence_top_eV": 0.35, "empty_surface_states_below_conduction_bottom_eV": 0.47, "mean_tensile_surface_stress_averaged_over_directions_N_per_m": 0.3, "outer_atoms_move_out_from_slab_middle_A": [{"La": -0.15, "O": -0.14}, {"O": -0.14}], "moment_within_spheres_of_topmost_atoms_μB": [{"Gd": 6.86}, {"Gd": 6.84}], "their_moment_within_spheres_in_the_crystal_μB": [{"Gd": 6.87}, {"Gd": 6.87}]}, "structure": {"cell": {"a": 16.01, "b": 11.339, "c": 11.338, "beta": 134.86}, "sites": [["La", "2a", 0, 0.0005, 0], ["La", "2a", 0, 0.5, 0], ["La", "2b", 0, 0.5573, 0.5], ["La", "4c", 0.0006, 0.2776, 0.7494], ["La", "4c", 0.0019, 0.7813, 0.7497], ["La", "4c", 0.2198, 0.0301, 0.4716], ["La", "4c", 0.2222, 0.5286, 0.973], ["La", "4c", 0.2493, 0.2775, 0.7768], ["La", "4c", 0.2484, 0.7808, 0.7193], ["Gd", "2b", 0, 0.0606, 0.5], ["O", "4c", 0.0974, 0.9126, 0.4916], ["O", "4c", 0.1025, 0.1506, 0.2134], ["O", "4c", 0.1024, 0.4068, 0.7128], ["O", "4c", 0.1022, 0.6507, 0.9911], ["O", "4c", 0.1256, 0.1346, 0.769], ["O", "4c", 0.129, 0.4184, 0.2776], ["O", "4c", 0.1282, 0.6415, 0.4794], ["O", "4c", 0.1289, 0.9182, 0.9823], ["O", "4c", 0.1348, 0.1758, 0.5162], ["O", "4c", 0.1394, 0.3799, 0.0175], ["O", "4c", 0.1405, 0.6762, 0.7617], ["O", "4c", 0.14, 0.8804, 0.2638]], "relaxed_in": "r²SCAN", "starting_structure": "a guess, made by putting other elements into another crystal's structure, and relaxing or resizing it with learned potentials", "slab": {"atoms": 120, "thickness_A": 24.1, "surface_cell": {"a": 9.81, "b": 9.84, "gamma": 70.5}}}, "ground_state": {"method": "r²SCAN", "program": "dft", "energy_above_hull_meV_per_atom": 5, "magnetic_order": "ferromagnetic", "kind_of_order_is_decided_in_this_method": false}, "notes_on_the_results": {"notes": ["The lowest of the face's empty states lies only 0.90 eV under the lower of the two vacuum levels. If it's on that side, it may reach well outside the face.", "Another cut of this face gives 0.93 J/m², as the mean of its two sides.", "The remaining notes are on the crystal's structure and ground state.", "The magnetic order is undecided, since the lowest states are too close to rank with confidence. The spins lie 9.8 Å or more apart and hardly couple, so they would be paramagnetic at all but the lowest temperatures."]}, "run_times": {"this_property": ["The learned potential PET-OMat, first guess at the structure, which DFT may not use (40 atoms): 8 s on 4 vCPUs (AMD EPYC).", "The learned potential PET-OMat, screening and relaxations of candidate slabs, 4 runs: from 94 s (at most 96 atoms, 1 face) to 9.7 min (at most 200 atoms, 7 faces) on 16 vCPUs (AMD EPYC), summing to 16 min.", "r²SCAN single point, 23 runs (spin-polarised): from 37 s (40 atoms, 3×3×3 k-mesh) to 12 min (240 atoms, 4 k-points, cell with vacuum) on 16 vCPUs (AMD EPYC), summing to 93 min.", "r²SCAN relaxation in a fixed cell, 10 runs (spin-polarised, cell with vacuum): from 2.1 min (80 atoms, 4 k-points, 5 steps) to 7.8 min (240 atoms, 1 k-point, 7 steps) on 16 vCPUs (AMD EPYC), summing to 38 min.", "r²SCAN single point with band energies (240 atoms, 4 k-points, bands at 14 k-points, spin-polarised, cell with vacuum): 13 min on 32 vCPUs (AMD EPYC).", "r²SCAN single point with band energies, 6 runs (spin-polarised): from 19 s (40 atoms, 2×2×2 k-mesh, bands at 1 k-point) to 13 min (120 atoms, 9 k-points, bands at 14 k-points, cell with vacuum) on 16 vCPUs (AMD EPYC), summing to 44 min.", "HSE06 single point (40 atoms, 2×2×2 k-mesh, spin-polarised): 58 s on 32 vCPUs (AMD EPYC).", "HSE06 single point, 5 runs (spin-polarised, cell with vacuum): from 6.9 min to 8.6 min (both of those: 80 atoms, 4 k-points) on 16 vCPUs (AMD EPYC), summing to 38 min.", "Together these used 69 vCPU-hours.", "These runs were for 5 cuts of its faces together."]}}